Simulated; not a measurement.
{"material": "amorphous La₅₆Sr₁₉Zr₁₇Ti₈ oxide", "nominal_atomic_percent": {"La": 22.13, "O": 60.47, "Sr": 7.51, "Ti": 3.16, "Zr": 6.72}, "how_its_cells_were_made": "The learned potential PET-MAD-S 1.6 cooled 6 melts of about 100 atoms (starting temperature 3400 to 4200 K) at 75 to 93 K/ps, with its pressure corrected to DFT's, to 45% of their starting temperature, and then to 300 K in a few ps. VASP, in r²SCAN+rVV10 without spin, then relaxed each glass's atoms and volume at 0 K. Springs kept the hot anions from pairing. So fast a quench leaves more disorder than a real glass has, and the composition may really crystallise or unmix.", "cell": "Number 4 of 6. One cell's values scatter about the glass's.", "atoms_in_the_cell": {"La": 22, "O": 60, "Sr": 7, "Ti": 3, "Zr": 7}, "structure": {"method": "A learned potential's quench, last relaxed in r²SCAN+rVV10 by our DFT code.", "cubic_cell_side_angstrom": 11.547, "positions_angstrom": {"La": [[5.06, 6.65, 3.72], [0.84, 9.33, 7.95], [9.28, 6.62, 2.88], [3.1, 0.74, 1.89], [2.89, 7.13, 10.44], [8.64, 3.19, 8.29], [7.35, 4.21, 4.89], [10.79, 8.65, 10.87], [2.85, 11.04, 10.23], [6.66, 6.29, 0.03], [10.82, 5.09, 10.86], [8.45, 6.96, 8.01], [5.23, 1.12, 7.89], [4.98, 5.42, 7.47], [0.8, 0.57, 5.04], [11.16, 4.05, 4.86], [3.14, 3.46, 4.89], [10.54, 0.74, 11.49], [8.31, 3.32, 1.57], [8.85, 11.06, 8.42], [0.65, 1.56, 8.29], [9.88, 9.32, 5.47]], "O": [[0.42, 5.73, 2.95], [10.35, 11.51, 6.63], [7.35, 8.55, 1.05], [10.39, 3.16, 0.45], [7.66, 10.65, 4.89], [7.85, 8.28, 6.09], [2.8, 1.68, 9.35], [0.76, 7.36, 9.42], [7.32, 4.83, 7.13], [10.04, 8.9, 7.91], [7.19, 9.35, 8.74], [6.23, 4.9, 2.0], [1.79, 5.61, 5.57], [7.28, 6.41, 4.0], [3.29, 9.03, 8.86], [10.75, 8.35, 3.56], [5.41, 9.14, 4.06], [7.46, 4.46, 10.23], [4.78, 4.68, 11.08], [0.85, 8.82, 5.7], [2.38, 7.76, 3.46], [2.99, 5.38, 8.9], [6.01, 6.85, 8.86], [10.17, 0.04, 4.02], [1.24, 2.5, 3.76], [3.22, 4.86, 2.77], [9.99, 1.47, 9.23], [0.99, 2.82, 6.45], [9.97, 5.15, 8.72], [0.9, 3.61, 9.59], [4.42, 2.43, 2.98], [9.29, 4.34, 3.44], [8.38, 1.09, 0.97], [5.52, 8.59, 10.66], [2.94, 10.23, 0.74], [9.44, 2.86, 5.96], [3.13, 2.75, 0.45], [4.0, 6.96, 1.19], [2.51, 11.14, 3.83], [5.01, 7.81, 6.53], [8.55, 7.7, 10.33], [5.15, 11.43, 10.15], [10.42, 10.11, 0.93], [6.95, 1.85, 9.64], [7.64, 1.04, 7.03], [5.79, 11.46, 1.61], [8.08, 10.73, 10.81], [5.04, 4.92, 5.15], [1.02, 7.77, 0.69], [1.0, 0.86, 1.04], [5.44, 10.36, 6.78], [4.59, 1.97, 5.93], [10.61, 6.31, 5.56], [4.83, 3.34, 8.86], [1.82, 5.19, 0.11], [8.99, 5.69, 0.79], [1.84, 11.3, 7.08], [6.02, 2.56, 0.46], [0.26, 10.66, 9.85], [7.64, 1.95, 3.95]], "Sr": [[8.46, 10.58, 2.28], [3.26, 9.52, 5.46], [5.64, 0.66, 4.13], [4.93, 9.21, 1.51], [0.98, 3.29, 1.58], [0.78, 5.4, 7.8], [0.89, 9.74, 2.24]], "Ti": [[6.03, 3.39, 10.29], [6.46, 9.33, 5.57], [7.34, 9.06, 10.73]], "Zr": [[4.53, 3.87, 1.55], [2.08, 6.44, 1.85], [0.75, 7.07, 4.64], [2.87, 3.63, 10.1], [8.83, 1.01, 5.3], [6.59, 0.62, 11.46], [5.31, 8.74, 8.39]]}}, "density": {"method": "The volume that VASP's r²SCAN+rVV10 gave after the learned potential's quench.", "known_error": "It was 4% from the measured density (root mean square) in 45 oxide glasses and dense films.", "g_per_cm3": 5.84}, "thermal_conductivity": {"method": "Calculated by the harmonic theory of Allen and Feldman, in r²SCAN+rVV10 without spin, by our plane-wave PAW DFT code. That relaxed the cell's atoms again at its volume, to 0.003 eV/Å, and found its force constants by perturbation theory, at 500 eV and Γ. They were interpolated to 4×4×4 wavevectors, with the long-ranged forces of the Born charges. A mode's diffusivity sums its couplings to the others by the heat flux, and we gave that sum's delta function a Gaussian's standard deviation of 0.89 meV, which is four spacings of the lower half of the modes. The modes have Bose–Einstein statistics, and the structure is frozen at every temperature. Anharmonicity, the long free paths of sound waves, any electrons' heat and a film's interfaces are left out.", "known_error": "It usually reads low, and it failed its check on films. For about 55 bulk oxide glasses at room temperature, it gave a median 0.8 of the measured value, and 0.65 to 1.1 for eight in ten. About a quarter of those were measured as diffusivities, which we multiplied by our own heat capacities. For 19 oxide and nitride films the median was 0.8 too, but that range was 0.5 to 1.6, and it predicted the changes between one laboratory's films no better than assuming none. In–Zn and In–Ga–Zn oxides read 0.45 to 0.75, and no oxide of Hf or Zr could be checked. Other temperatures are nearly unchecked, and the cold values can be much lower still, as Si₃N₄'s was at 100 K.", "cautions": ["Some of these results are doubtful; see the notes after them."], "at_300_k_w_per_m_k": 0.767, "along_x_y_and_z_at_300_k_w_per_m_k": [0.705, 0.814, 0.781], "by_temperature_w_per_m_k": {"100 K": 0.438, "150 K": 0.575, "200 K": 0.666, "250 K": 0.727, "300 K": 0.767, "400 K": 0.814, "500 K": 0.839, "600 K": 0.853}, "notes_on_the_results": {"cautions": ["In this cell, some interpolated modes away from Γ are imaginary, and are left out."]}}, "dielectric_response": {"method": "Perturbation theory in r²SCAN+rVV10 by our DFT code, on a shifted 2×2×2 mesh, with the ions' part from the harmonic modes at Γ. One soft mode can dominate that part in a cell.", "known_error": "These weren't themselves checked against measurements. In 356 oxide cells both constants were a median 2% above those of a method in VASP, whose static constant erred by about 25% against measured oxides. That one was 1.6 to 1.8 times too high for five of nine films with much La or Zr, and only 0.4 to 0.6 of the four highest measured constants, those of Nb₂O₅, SrTa₂O₆, LaLuO₃ and a bismuth borate.", "electronic_dielectric_constant": 4.27, "static_dielectric_constant": 29.1, "mean_born_charges_e": {"La": 4.09, "O": -2.56, "Sr": 2.56, "Ti": 4.05, "Zr": 4.82}}, "run_times": ["r²SCAN+rVV10 relaxation, perturbation theory with a field and Allen–Feldman sums in our DFT code (99 atoms): 804 s on 16 vCPUs (AMD EPYC)."]}